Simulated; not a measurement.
{"formula": "Pt2RhS6", "space_group": "C2/m", "property": "electric field gradients and quadrupole couplings", "method": {"name": "r²SCAN+rVV10", "program": "dft", "known_error": "In our tests on 74 crystals, 83 quadrupole couplings of various elements lay typically 10% from the measured ones, and within 25% four times in five, though small ones can be far off."}, "notes": ["The gradients are for atoms at rest. Vzz is the tensor's principal value of largest size. A coupling is the size of eQVzz/h, for the isotope's tabulated quadrupole moment Q (Stone, IAEA, INDC(NDS)-0833, 2021). A site's number counts its element's sites in the structure's order.", "Spin–orbit coupling is left out, which can move the gradients at and beside Pt. In our tests it moved some heavy elements' by next to nothing, and Bi's in Bi₂Se₃ by over half."], "caution": "Some of these results are doubtful; see the notes after them.", "structure": {"cell": {"a": 10.777, "b": 3.515, "c": 9.714, "beta": 112.18}, "sites": [["Pt", "4i", 0.3333, 0, 0.6675], ["Rh", "2a", 0, 0, 0], ["S", "4i", 0.0068, 0, 0.2458], ["S", "4i", 0.3268, 0, 0.4179], ["S", "4i", 0.3422, 0, 0.9155]], "relaxed_in": "r²SCAN+rVV10", "starting_structure": "a calculated one from the Alexandria database"}, "values": {"sites": {"Pt": {"Vzz_1e21_V_per_m2": null}, "Rh": {"Vzz_1e21_V_per_m2": 5.62, "asymmetry": 0.57}, "S1": {"Vzz_1e21_V_per_m2": -6.25, "asymmetry": 0.45, "Vzz_axis": "at 17° to its shortest bond (to Rh)", "isotope": "33S", "quadrupole_coupling_size_MHz": 10.5, "highest_NQR_line_MHz": 5.42}, "S2": {"Vzz_1e21_V_per_m2": -4.02, "asymmetry": 0.04, "Vzz_axis": "at 60° to its shortest bond (to Pt)", "isotope": "33S", "quadrupole_coupling_size_MHz": 6.74, "highest_NQR_line_MHz": 3.37}, "S3": {"Vzz_1e21_V_per_m2": 5.31, "asymmetry": 0.16, "Vzz_axis": "towards a neighbouring Pt", "isotope": "33S", "quadrupole_coupling_size_MHz": 8.92, "highest_NQR_line_MHz": 4.48}}}, "ground_state": {"method": "r²SCAN+rVV10", "program": "dft", "energy_above_hull_meV_per_atom": 82, "magnetic_order": "none"}, "notes_on_the_results": {"notes": ["In 10²¹ V/m², Vzz comes out as +9.32 (asymmetry 0.05) at Pt. That isn't given as a value, since it's what is left of large parts that cancel, on which our codes have disagreed.", "By Löwdin's projections, S1's p orbital along the axis of Vzz holds 1.54 electrons, and the two across it 1.42 each on average; S2's p orbital along the axis of Vzz holds 1.53 electrons, and the two across it 1.43 each on average; S3's p orbital along the axis of Vzz holds 1.39 electrons, and the two across it 1.49 each on average. These counts move charge from anions to cations, so they compare only between sites with like neighbours, and to about 0.03 electron. In our tests an imbalance of under 0.2 electron followed the gradient poorly.", "At Rh, a coarser mesh of k-points may change the gradient by up to a quarter, or by 0.04 × 10²¹ V/m² where it is small."]}, "run_times": {"this_property": ["r²SCAN+rVV10 single point with electric field gradients, 2 runs (9 atoms): 8 s (1,080 k-points) and 25 s (2,304 k-points) on 16 vCPUs (AMD EPYC).", "r²SCAN+rVV10 single point (9 atoms, 540 k-points): 13 s on 16 vCPUs (AMD EPYC).", "Together these used 12 vCPU-minutes."]}}